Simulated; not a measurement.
{"formula": "Ti4VPd", "space_group": "C2/m", "property": "altermagnetism and spin splitting", "method": {"name": "r²SCAN", "program": "dft", "known_error": "Its classing of a given order agreed with a second analysis for all 137 antiferromagnets in our tests, so it is as sure as the calculated order and structure."}, "notes": ["The remaining notes are on the crystal's structure and ground state.", "r²SCAN can give a metal moments that are too large, or that the real one lacks, and can choose the wrong order."], "structure": {"cell": {"a": 10.392, "b": 3.142, "c": 6.213, "beta": 107.44}, "sites": [["Ti", "4i", 0.335, 0, 0.1657], ["Ti", "4i", 0.3367, 0, 0.6699], ["V", "2a", 0, 0, 0], ["Pd", "2c", 0, 0, 0.5]], "relaxed_in": "r²SCAN", "starting_structure": "a calculated one from the Alexandria database"}, "values": {"is_altermagnet": false, "largest_spin_moment_within_a_sphere_μB": 2.17}, "ground_state": {"method": "r²SCAN", "program": "dft", "energy_above_hull_meV_per_atom": 0, "magnetic_order": "antiferromagnetic"}, "notes_on_the_results": {"notes": ["In the calculated order, spins are opposed in all of the V–V pairs at 3.14 Å. The real crystal's pattern can be another.", "It isn't an altermagnet, since a translation takes one spin's atoms to the other's, which makes the two spins' bands the same at every k-point. None of the orders that were searched is one."]}}